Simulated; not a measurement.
{"formula": "In6WO12", "space_group": "R-3", "property": "point defect", "of": {"defect": "Eu on In's site"}, "method": {"name": "HSE06 supercell at one k-point, with the atoms relaxed from where r²SCAN left them after a search in PBEsol, and corrected for its size, with r²SCAN's changes of energy in a larger supercell of 152 atoms", "program": "VASP 6.6.1, with our DFT code for the band gap and the permittivities, and pydefect 0.10.1 for the correction", "known_error": "Levels of a 4f shell weren't checked against measurement, but in r²SCAN Eu's lay 1.1 and 2.9 eV nearer the valence band, in two crystals, than an empirical model of spectra puts them; those tests had no larger supercell and no relaxation in the hybrid."}, "notes": ["Charges from +2 to −2 were calculated, in a supercell of 76 atoms whose images lie 9.5 Å apart. There, at one mean-value k-point, away from Γ, VASP relaxed 37 defect structures with PBEsol, and then, with r²SCAN, the best at each charge that the defect held. A relaxation stops, often at its first step in the second functional, once it is predicted to gain under 4 meV more in the first or 8 meV in the second, and that gain is counted. One that runs out of steps may have up to 50 meV left. The size correction (after Kumagai and Oba) uses a static permittivity of 18 to 45 by axis.", "Each charge's spin was set by Hund's rule. An electron that might trap itself beside it wasn't sought.", "The remaining notes are on the crystal's structure and ground state.", "The gap in r²SCAN is typically 20 to 30% too narrow, by our tests."], "caution": "Some of these results are doubtful; see the notes after them.", "structure": {"cell": {"a": 9.517, "c": 8.951}, "sites": [["In", "18f", 0.0331, 0.2492, 0.6442], ["W", "3a", 0, 0, 0], ["O", "18f", 0.0167, 0.1766, 0.8813], ["O", "18f", 0.0193, 0.2186, 0.3945]], "relaxed_in": "r²SCAN", "starting_structure": "a measured one from the Crystallography Open Database"}, "values": {"stable_charges": null, "transition_levels": null}, "ground_state": {"method": "r²SCAN", "program": "our DFT code", "energy_above_hull_meV_per_atom": 7, "magnetic_order": "none"}, "notes_on_the_results": {"notes": ["VASP then relaxed the perfect cell and three of the defect's structures in HSE06, on the same lattice. The perfect cell's atoms moved by up to 0.02 Å, which gained 0.05 eV, and the defect's structures were given the same moves beforehand. The valence-band top is the perfect cell's highest level, moved by r²SCAN's step from its k-point to the true top. The gap of 3.76 eV is HSE06's by our DFT code on r²SCAN's structure, plus the 0.06 eV by which relaxing widened it at the cell's k-point. These values leave out spin–orbit coupling, which hardly changes the ground state's gap.", "With r²SCAN, VASP also relaxed the states that are stable or nearly so in a larger supercell, of 152 atoms whose images lie 12.5 Å apart, and corrected them likewise. That changed their energies by −0.03 eV at +1, −0.02 eV at 0 and −0.06 eV at −1. HSE06 wasn't run in that cell, and its energies at those charges are given the same changes.", "Its levels in HSE06 aren't settled, since not every run finished soundly.", "Counting from the valence-band top, the study from r²SCAN's energies, in HSE06's gap of 3.70 eV on r²SCAN's structure, has (+1/0) at 1.11 eV; (0/−1) at 3.54 eV.", "These further numbers aren't settled. By HSE06's own states, at +1 and 0, (+1/0) lies 0.38 eV above the valence-band top."]}, "run_times": {"this_property": ["Our DFT code, r²SCAN single point (19 atoms, 54 k-points): 5 s on 4 vCPUs (Intel Xeon 6975P-C).", "Our DFT code, HSE06 single point with band energies (19 atoms, 54 k-points, bands at 2 k-points): 58 s on 16 vCPUs (AMD EPYC).", "Our DFT code, r²SCAN single point with band energies (19 atoms, 100 k-points, bands at 4 k-points): 14 s on 4 vCPUs (Intel Xeon Platinum 8488C).", "Our DFT code, r²SCAN DFPT Γ-point phonons, permittivity and Born charges with their ground state (19 atoms, 81 k-points, further k-points of its own for the field's response): 52 s on 16 vCPUs (AMD EPYC).", "pydefect, finite-size charge corrections, 40 runs: 2 to 4 s each on 4 vCPUs, summing to 1.8 min.", "Its runs, timed or not, include those on the perfect crystal, and the semilocal search for the defect's structures."]}}